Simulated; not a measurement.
{"formula": "Pb2TeO5", "space_group": "C2/c", "property": "large polarons", "method": {"name": "r²SCAN, by Fröhlich's model and Feynman's solution of it, from the band masses, the Born charges and the vibrations at Γ", "program": "dft", "known_error": "In our tests on six simple semiconductors and halides, the electrons' coupling lay within 20% of the value that follows from measurements in five (listed by Devreese, arXiv:cond-mat/0004497) and was half of it in CuCl (whose measured phonon we took from memory), and holes, edges of d or f bands and compounds of Pb, Bi or Po weren't tested."}, "notes": ["Spin–orbit coupling is left out. Where an edge is made of the levels of Pb or Te, other than s levels, it can change that carrier's mass severalfold, and the other values change with the mass.", "Masses are in electron masses, at the polar phonons' energy from each band edge, and α is the Fröhlich coupling. The model leaves out short-range forces, which can trap a carrier whatever its α.", "Here k is in the reciprocal vectors of the cell that is given.", "The remaining notes are on the crystal's structure and ground state.", "The gap in r²SCAN is typically 20 to 30% too narrow, by our tests.", "With spin–orbit coupling a gap in r²SCAN is usually too narrow, so it needn't be nearer the real one than the gap without."], "structure": {"cell": {"a": 13.125, "b": 5.761, "c": 7.564, "beta": 123.87}, "sites": [["Pb", "8f", 0.1587, 0.4907, 0.0026], ["Te", "4a", 0, 0, 0], ["O", "4e", 0, 0.1247, 0.25], ["O", "8f", 0.0553, 0.2978, 0.6282], ["O", "8f", 0.165, 0.1102, 0.1304]], "relaxed_in": "r²SCAN", "starting_structure": "a measured one from the Crystallography Open Database"}, "values": {"electron_frohlich_coupling": 1.83, "electron_polaron_binding_meV": 89, "electron_polaron_mass_m_e": 0.67, "hole_frohlich_coupling": 3.4, "hole_polaron_binding_meV": 173, "hole_polaron_mass_m_e": 3.7, "mean_longitudinal_polar_phonon_meV": 48}, "ground_state": {"method": "r²SCAN", "program": "dft", "energy_above_hull_meV_per_atom": 0, "magnetic_order": "none"}, "notes_on_the_results": {"notes": ["ε∞ is 5.32 and ε₀ is 26.3, and 1/ε∞ − 1/ε₀, as a mean over directions, is 0.149. The longitudinal polar modes that screen most lie between 19 and 86 meV. One mean stands for them only roughly.", "Electrons, at a point near k = (1, 0.32, 0): the conductivity mass is 0.47, and α uses ⟨√m⟩² = 0.48. Summed over the polar modes, α is 1.83, and with a mean phonon of 48 meV the length √(ħ/2mω) is 12.9 Å. The polaron is bound by 89.4 meV, and its mass is 0.67.", "Holes, at a point near k = (0.23, 0, 0.41): the conductivity mass is 1.6, and α uses ⟨√m⟩² = 1.7. Summed over the polar modes, α is 3.40, and with a mean phonon of 48 meV the length √(ħ/2mω) is 6.8 Å. The polaron is bound by 173 meV, and its mass is 3.7. With the band's anisotropy, the coupling is taken to add to the polaron's mass as α = 3.82 would in a round band. Another valley at a point near k = (0, 0.26, 0), 0.10 eV further from the gap, is left out."]}, "run_times": {"this_property": ["r²SCAN DFPT Γ-point phonons, permittivity and Born charges with their ground state (16 atoms, 72 k-points, further k-points of its own for the field's response): 2.5 min on 4 vCPUs (Intel Xeon 6975P-C).", "r²SCAN single point with band energies, 2 runs (16 atoms, 45 k-points, bands at 197 k-points): 18 s each on 16 vCPUs (AMD EPYC).", "r²SCAN single point with band energies, 5 runs (16 atoms, 45 k-points): from 8 s (bands at 1 k-point) to 11 s (bands at 17 k-points) on 4 vCPUs (AMD EPYC), summing to 50 s.", "Together these used 23 vCPU-minutes."]}}